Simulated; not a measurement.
{"material": "amorphous Sn₆₇Ga₁₇Hf₁₆ oxide", "family": "amorphous oxide semiconductors", "design": {"base": "Sn", "second": "Ga", "second_percent": 17, "third": "Hf", "third_percent": 16, "fourth": null, "fourth_percent": 0}, "nominal_atomic_percent": {"Ga": 5.83, "Hf": 5.49, "O": 65.69, "Sn": 22.98}, "method": "One cell of this glass, which learned potentials quenched from the melt and DFT then relaxed. One cell's values scatter about the glass's. Springs kept the hot anions from pairing. So fast a quench leaves more disorder than a real glass has, and the composition may really crystallise or unmix. VASP then calculated the cells in r²SCAN+rVV10 at one k-point, without spin. A cell counts as relaxed if no force is over 0.15 eV/Å. A learned potential proposes how the ions follow a strain or a field, and directions in which it slides are pinned. That can leave one cell's modulus a fifth too high. The moduli are Voigt's averages, an upper bound. Neighbours are counted within 1.32 times the cation's usual distance to its three nearest anions, and their means are over the cations. The mean bond length averages each kind of bond's median. The formation energy is from the elements' crystals and molecules, whose runs had their own cutoff and k-meshes, with no correction. The electrons' responses are plain r²SCAN's. ε∞ is from our DFT code, by perturbation theory on a 3×3×3 mesh, with the cells as VASP had relaxed them. The ions' part of κ is VASP's, with Born charges from a finite field at one k-point. The spectrum is VASP's, of independent electrons on a 3×3×3 mesh, with the empty bands raised by HSE06's shift. Tauc's line is fitted where α is 30,000 to 200,000 per cm, and no gap is given where it ends well below the cells' lowest transitions. The index is at 633 nm, from our DFT code's ε∞, with that spectrum's dispersion.", "check_against_measurements": {"summary": "Against measurements on dense films and bulk glasses of oxides and oxynitrides, this method's mean error, and its root-mean-square error in a change, were: density 1% low and 5% (45 cases); Young's modulus 18% low and 21% (29 cases); index 1% high and 3% (34 cases); dielectric constant κ 3% low and 37% (76 cases); Tauc gap 13% low and 23% (31 cases, and 1 with no value). Over amorphous materials of all sorts, they were 1% high and 2% for 50 bond lengths, and 1% high and 13% for 53 coordination numbers. No formation energy or thermal conductivity was compared. Those cases had ε∞ from VASP's finite field at one k-point, so the index and κ with our DFT code's ε∞ haven't been compared with measurements.", "properties": {"density": {"bar": "met", "least_change_taken_as_resolved": "12%"}, "Young's modulus": {"bar": "missed, with an error in a change of 21% (23% among films), against a bar of 11% and 64% for predicting no change", "least_change_taken_as_resolved": "26%"}, "refractive index": {"bar": "missed, with an error in a change of 4.1% among films, against a bar of 3.5% and 19% for predicting no change", "least_change_taken_as_resolved": "7%"}, "dielectric constant κ": {"bar": "missed, with an error in a change of 37% (45% among films), against a bar of 15% and 90% for predicting no change", "least_change_taken_as_resolved": "57%"}, "mean bond length": {"bar": "missed, with an error in a change of 2.7% among films, against a bar of 2% and 22% for predicting no change", "least_change_taken_as_resolved": "4%"}, "mean coordination number": {"bar": "missed, with an error in a change of 13% (15% among films), against a bar of 10% and 69% for predicting no change", "least_change_taken_as_resolved": "17%"}}}, "atoms_in_the_cell": {"Ga": 6, "Hf": 5, "O": 65, "Sn": 23}, "density_g_per_cm3": 6.66, "youngs_modulus_gpa": 117.681, "mean_coordination": 5.706, "mean_bond_length_angstrom": 2.049, "formation_energy_ev_per_atom": -2.053, "static_dielectric_constant": 13.929, "refractive_index": 2.067, "tauc_gap_ev": 2.836, "bulk_modulus_gpa": 112.89, "shear_modulus_gpa": 44.366, "electronic_dielectric_constant": 4.106, "hse06_gap_between_levels_at_gamma_ev": 2.407, "failures": [], "structure_from_the_learned_potential": {"cubic_cell_side_angstrom": 10.846, "positions_angstrom": {"Ga": [[2.184, 6.8, 8.984], [8.75, 8.656, 7.901], [5.162, 1.984, 4.223], [9.779, 5.911, 10.022], [5.853, 7.918, 2.884], [4.543, 9.214, 9.563]], "Hf": [[7.927, 9.974, 3.338], [9.399, 6.883, 2.232], [3.311, 8.714, 6.932], [0.12, 10.502, 2.602], [2.935, 1.464, 6.883]], "O": [[10.15, 5.183, 1.037], [2.702, 5.486, 7.729], [0.913, 3.515, 2.066], [7.413, 7.523, 1.864], [9.516, 0.404, 3.842], [0.259, 3.288, 10.138], [3.945, 7.775, 8.588], [0.781, 9.321, 4.138], [2.155, 2.383, 5.369], [9.278, 7.385, 0.233], [4.797, 4.333, 9.791], [4.536, 10.27, 7.987], [5.694, 6.256, 7.347], [9.08, 2.729, 7.401], [10.831, 0.275, 9.099], [6.491, 6.57, 10.031], [4.693, 0.979, 5.674], [4.948, 7.496, 1.277], [10.574, 0.787, 6.439], [4.094, 1.16, 0.937], [2.219, 10.426, 6.661], [8.477, 9.489, 9.541], [10.355, 1.164, 1.268], [8.715, 3.133, 4.584], [1.094, 6.987, 1.869], [10.819, 4.731, 6.298], [4.242, 2.571, 8.029], [1.577, 2.857, 7.734], [5.919, 9.826, 2.642], [5.957, 9.611, 10.596], [6.56, 3.879, 7.791], [7.344, 0.159, 5.069], [7.943, 10.531, 1.185], [6.372, 1.604, 2.822], [10.447, 6.57, 4.057], [4.925, 8.823, 5.757], [2.786, 3.338, 0.339], [3.339, 5.453, 1.973], [3.141, 9.32, 0.034], [2.681, 0.864, 9.258], [8.367, 5.374, 3.294], [8.938, 1.777, 9.903], [8.129, 3.031, 1.334], [8.576, 4.545, 9.491], [9.653, 8.878, 6.4], [7.02, 8.725, 7.212], [5.35, 6.576, 4.162], [5.974, 3.676, 4.465], [6.057, 1.703, 10.188], [1.756, 7.876, 6.009], [7.313, 0.911, 7.442], [9.544, 8.907, 2.618], [0.306, 9.742, 0.544], [7.295, 8.317, 4.292], [5.774, 4.676, 2.029], [7.965, 5.973, 6.178], [2.296, 5.467, 4.435], [3.112, 8.203, 3.286], [3.039, 6.411, 10.651], [8.966, 6.944, 8.536], [0.765, 5.949, 9.873], [3.972, 4.253, 5.852], [3.802, 2.907, 3.316], [1.87, 0.547, 2.701], [1.526, 8.587, 8.572]], "Sn": [[4.27, 4.87, 3.778], [0.443, 9.777, 6.03], [9.374, 5.09, 5.049], [7.44, 2.403, 8.786], [7.462, 5.653, 8.259], [10.702, 2.254, 8.487], [6.421, 7.318, 5.769], [1.58, 10.135, 9.856], [6.032, 10.472, 6.572], [4.99, 5.617, 0.458], [4.579, 4.586, 7.723], [2.52, 2.211, 2.006], [4.045, 2.261, 10.015], [8.833, 1.435, 5.718], [7.292, 3.638, 2.959], [1.876, 4.275, 6.096], [7.436, 8.198, 10.824], [9.473, 10.838, 10.674], [2.953, 7.788, 1.388], [1.526, 5.092, 0.806], [1.486, 7.308, 4.073], [5.989, 0.434, 1.134], [10.002, 3.103, 0.907]]}}, "structure_relaxed_by_dft": {"cubic_cell_side_angstrom": 10.82, "positions_angstrom": {"Ga": [[2.171, 6.782, 8.95], [8.736, 8.632, 7.885], [5.176, 1.966, 4.213], [9.745, 5.882, 9.997], [5.805, 7.914, 2.885], [4.528, 9.202, 9.546]], "Hf": [[7.896, 9.955, 3.328], [9.384, 6.874, 2.228], [3.307, 8.693, 6.923], [0.122, 10.469, 2.597], [2.935, 1.462, 6.838]], "O": [[10.123, 5.168, 1.045], [2.694, 5.479, 7.686], [0.912, 3.498, 2.085], [7.393, 7.528, 1.87], [9.491, 0.41, 3.837], [0.262, 3.286, 10.112], [3.942, 7.749, 8.575], [0.797, 9.301, 4.133], [2.101, 2.369, 5.333], [9.254, 7.372, 0.229], [4.786, 4.322, 9.766], [4.518, 10.26, 7.972], [5.655, 6.244, 7.323], [9.066, 2.732, 7.37], [10.806, 0.274, 9.08], [6.473, 6.559, 10.001], [4.683, 0.98, 5.672], [4.934, 7.489, 1.253], [10.544, 0.762, 6.437], [4.087, 1.157, 0.937], [2.222, 10.406, 6.64], [8.458, 9.468, 9.519], [10.343, 1.161, 1.271], [8.722, 3.136, 4.561], [1.076, 6.977, 1.865], [10.787, 4.732, 6.294], [4.233, 2.551, 8.013], [1.587, 2.86, 7.717], [5.881, 9.82, 2.635], [5.95, 9.606, 10.571], [6.537, 3.868, 7.75], [7.316, 0.179, 5.059], [7.93, 10.511, 1.189], [6.392, 1.594, 2.811], [10.423, 6.559, 4.053], [4.909, 8.81, 5.737], [2.772, 3.327, 0.337], [3.329, 5.439, 1.972], [3.127, 9.302, 0.045], [2.673, 0.866, 9.248], [8.336, 5.384, 3.292], [8.921, 1.771, 9.894], [8.109, 3.028, 1.323], [8.516, 4.509, 9.474], [9.635, 8.826, 6.372], [6.998, 8.706, 7.205], [5.326, 6.552, 4.159], [5.975, 3.671, 4.458], [6.051, 1.71, 10.171], [1.756, 7.845, 6.003], [7.305, 0.9, 7.46], [9.528, 8.895, 2.616], [0.306, 9.707, 0.546], [7.271, 8.307, 4.289], [5.768, 4.664, 2.01], [7.934, 5.961, 6.166], [2.291, 5.45, 4.424], [3.13, 8.18, 3.274], [3.028, 6.387, 10.621], [8.948, 6.907, 8.507], [0.757, 5.924, 9.839], [3.963, 4.204, 5.828], [3.804, 2.886, 3.305], [1.901, 0.497, 2.667], [1.523, 8.577, 8.546]], "Sn": [[4.256, 4.847, 3.773], [0.451, 9.735, 6.025], [9.35, 5.092, 5.044], [7.435, 2.42, 8.775], [7.421, 5.644, 8.237], [10.687, 2.246, 8.457], [6.395, 7.305, 5.756], [1.576, 10.119, 9.84], [6.026, 10.456, 6.574], [4.98, 5.609, 0.452], [4.558, 4.563, 7.693], [2.51, 2.189, 2.012], [4.038, 2.257, 9.993], [8.829, 1.438, 5.688], [7.282, 3.644, 2.948], [1.863, 4.26, 6.076], [7.412, 8.184, 10.802], [9.451, 10.81, 10.652], [2.936, 7.767, 1.38], [1.526, 5.062, 0.792], [1.494, 7.288, 4.063], [5.979, 0.445, 1.125], [9.984, 3.09, 0.91]]}}, "run_times": ["r²SCAN response to a field in our DFT code, 4 runs (99 to 102 atoms): 31 to 37 s each on one H100."]}